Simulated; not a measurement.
{"formula": "CaZnO2", "space_group": "Pnma", "property": "surface energy and band edges", "of": {"face": "(0 0 1)", "termination": "O, with Zn at 0.98 Å beneath it as cut"}, "method": {"name": "r²SCAN on a slab, with HSE06 for the band edges that are marked so", "program": "dft", "known_error": "In our tests on ten faces, ionisation energies were on average 0.4 eV off in HSE06 and 0.8 in r²SCAN, and up to 1.1 and 1.7 too low (MgO), and seven faces' affinities 0.3 and 0.4 eV off on average, and up to 0.9 and 1.2; the surface energy is untested."}, "notes": ["The band edges are the crystal's own, and leave out the face's states in the gap.", "The cut breaks 22.5 Ca–O (2.45 Å) bonds per nm², besides 11.3 Zn–O (2.53 Å) contacts, for the two new faces together.", "The slab is bare and stoichiometric. A learned potential (PET-OMat) chose its cut and starting positions, from which r²SCAN relaxed it, with its middle held. A reconstruction may have been missed.", "The remaining notes are on the crystal's structure and ground state.", "The gap in r²SCAN is typically 20 to 30% too narrow, by our tests."], "caution": "Some of these results are doubtful; see the notes after them.", "values": {"surface_energy_J_per_m2": 1.37, "ionisation_energy_eV": 7.06, "electron_affinity_eV": 4.38, "ionisation_energy_hse06_eV": 7.83, "electron_affinity_hse06_eV": 4.07, "gap_at_face_eV": 1.77, "filled_surface_states_above_valence_top_eV": 0.92, "tensile_surface_stress_averaged_over_directions_N_per_m": -1.8, "outer_atoms_move_out_from_slab_middle_A": {"O": -0.15}}, "structure": {"cell": {"a": 5.58, "b": 3.183, "c": 10.709}, "sites": [["Ca", "4c", 0.1255, 0.25, 0.1417], ["Zn", "4c", 0.3705, 0.25, 0.8887], ["O", "4c", 0.1081, 0.25, 0.7446], ["O", "4c", 0.2471, 0.25, 0.4803]], "relaxed_in": "r²SCAN", "starting_structure": "a calculated one from the Alexandria database", "slab": {"atoms": 32, "thickness_A": 21.4, "surface_cell": {"a": 3.18, "b": 5.58, "gamma": 90.0}}}, "ground_state": {"method": "r²SCAN", "program": "dft", "energy_above_hull_meV_per_atom": 34, "magnetic_order": "none"}, "notes_on_the_results": {"notes": ["The surface stress isn't converged with thickness: a thinner slab gives -2.1 N/m."]}, "run_times": {"this_property": ["The learned potential PET-OMat, first guess at the structure, which DFT may not use (16 atoms): 8 s on 4 vCPUs (Intel Xeon).", "The learned potential PET-OMat, screening and relaxations of candidate slabs, 3 runs (at most 128 atoms): from 34 s (1 face) to 9.3 min (13 faces) on 16 vCPUs, summing to 12 min.", "r²SCAN relaxation in a fixed cell, 6 runs (cell with vacuum): from 11 s (16 atoms, 18 k-points, 6 steps) to 67 s (80 atoms, 12 k-points, 6 steps) on 16 vCPUs (AMD EPYC), summing to 3.1 min.", "r²SCAN single point, 4 runs (cell with vacuum): from 15 s (32 atoms, 28 k-points) to 43 s (80 atoms, 14 k-points) on 16 vCPUs (AMD EPYC), summing to 99 s.", "r²SCAN single point, 8 runs: from 7 s (16 atoms, 12 k-points, cell with vacuum) to 31 s (32 atoms, 14 k-points, cell with vacuum) on 4 vCPUs (AMD EPYC), summing to 2.0 min.", "r²SCAN single point with band energies, 3 runs (cell with vacuum): from 30 s (32 atoms, 28 k-points, bands at 37 k-points) to 1.7 min (80 atoms, 14 k-points, bands at 23 k-points) on 16 vCPUs (AMD EPYC), summing to 3.1 min.", "r²SCAN single point with band energies, 2 runs (16 atoms, bands at 1 k-point): 10 s (48 k-points) and 10 s (32 k-points) on 4 vCPUs (AMD EPYC).", "HSE06 single point with band energies (16 atoms, 48 k-points, bands at 1 k-point): 19 s on 16 vCPUs (AMD EPYC).", "HSE06 single point, 3 runs (cell with vacuum): from 49 s (16 atoms, 12 k-points) to 5.9 min (32 atoms, 8 k-points) on 16 vCPUs (AMD EPYC), summing to 11 min.", "Together these used 8.7 vCPU-hours.", "These runs were for 3 cuts of its faces together."]}}